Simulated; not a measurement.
{"formula": "C16H18NPS2", "space_group": "P-1", "property": "relaxed structure and formation energy", "method": {"name": "r²SCAN+rVV10", "program": "dft", "known_error": "On molecular and organic crystals with hydrogen in our tests, none with a Hubbard U, it put 14 formation energies 0.1 eV per atom below their measured enthalpies, and made volumes 5% too small, on average. Its competing phases and elements may have used any of our builds. Put on one zero, their energies agreed within 0.13 meV per atom in nine of ten, but about one magnetic run in fifty ended in another state."}, "notes": ["The hull is built from a list of measured and predicted phases of these elements, in the same method. Most of those were relaxed by a learned potential and then loosely by DFT, which in a few left the potential's cell as it was.", "The formation energy leaves out zero-point energy, which matters with so much hydrogen, and in our tests those of compounds rich in N–H bonds lay 0.06 to 0.19 eV per atom below their measured enthalpies.", "The cohesive energy is relative to free atoms, and not to free molecules.", "An organic compound can lie far above the hull and still keep, since its bonds change only over high barriers.", "The groups are judged by their atoms' distances, and leave out bonds to metals.", "A label such as C1 counts that element's sites, in the structure's order.", "Our list of phases has no other structure of this formula, so none was compared.", "In a crystal of molecules, the gap in r²SCAN+rVV10 was typically 35 to 45% narrower than by G₀W₀ in our tests."], "values": {"formation_energy_eV_per_atom": -0.054, "energy_above_hull_meV_per_atom": 148, "cohesive_energy_eV_per_atom": 4.79, "band_gap_eV": 2.66, "gap_is_direct": false, "least_direct_gap_eV": 2.68, "density_g_per_cm3": 1.36, "volume_Å3_per_atom": 10.23, "magnetic_order": "none", "covalent_groups_of_non_metals_per_formula_unit": {"C16H18NPS2": 1}, "dimensions_of_bonding": 0, "is_polar": false, "nearest_neighbours_Å": {"H–N": 1.02, "C–H": 1.08, "C–N": 1.32, "C–C": 1.39, "C–S": 1.66, "C–P": 1.8, "P–S": 1.96}, "neighbours": {"C1": "1 H at 1.10 Å, 1 N at 1.46 Å and 2 C at 1.52 Å", "C2 and C3": "3 H at 1.09 Å and 1 C at 1.52 Å", "C4, C5, C7, C8, C9, C10, C11, C12, C13 and C16": "1 H at 1.08 to 1.09 Å and 2 C at 1.39 to 1.40 Å (C–C–C 120°)", "C6": "1 N at 1.32 Å, 1 S at 1.66 Å (N–C–S 128°) and 1 P at 1.87 Å", "C14 and C15": "2 C at 1.39 to 1.40 Å (120° apart) and 1 P at 1.80 to 1.81 Å", "H1, H2, H3, H4, H5, H6, H7, H8, H10, H11, H12, H13, H14, H15, H16, H17 and H18": "1 C at 1.08 to 1.10 Å", "H9": "1 N at 1.02 Å, facing 1 S at 2.37 Å (N–H···S 129°)", "P": "3 C (1 at 1.80, 1 at 1.81 and 1 at 1.87 Å) and 1 S at 1.96 Å", "N": "1 H at 1.02 Å and 2 C at 1.32 and 1.46 Å (C–N–C 126°)", "S1": "1 C at 1.66 Å", "S2": "1 P at 1.96 Å"}, "lowest_mixture_of_other_formulas": [{"formula": "CH4", "space_group": "I-43m", "share_of_atoms": 0.499, "formation_energy_eV_per_atom": -0.258, "structure_is_from": "the Materials Project"}, {"formula": "C", "share_of_atoms": 0.321}, {"formula": "(NH4)2P2S6", "space_group": "I222", "share_of_atoms": 0.158, "formation_energy_eV_per_atom": -0.406, "structure_is_from": "our own calculations"}, {"formula": "PN2H", "space_group": "P2_12_12_1", "share_of_atoms": 0.018, "formation_energy_eV_per_atom": -0.521, "structure_is_from": "the Materials Project"}, {"formula": "P", "share_of_atoms": 0.004}], "energy_above_that_mixture_meV_per_atom": 148}, "structure": {"cell": {"a": 8.564, "b": 9.007, "c": 11.511, "alpha": 87.79, "beta": 78.54, "gamma": 63.53}, "sites": [["C", "2i", 0.0038, 0.2758, 0.4177], ["C", "2i", 0.0205, 0.6737, 0.4535], ["C", "2i", 0.158, 0.1041, 0.3813], ["C", "2i", 0.1816, 0.5581, 0.1397], ["C", "2i", 0.1916, 0.7083, 0.134], ["C", "2i", 0.211, 0.7114, 0.7031], ["C", "2i", 0.2637, 0.2157, 0.8947], ["C", "2i", 0.2745, 0.2118, 0.7726], ["C", "2i", 0.2984, 0.0713, 0.9554], ["C", "2i", 0.3028, 0.4239, 0.1891], ["C", "2i", 0.3237, 0.7237, 0.1782], ["C", "2i", 0.325, 0.0631, 0.7103], ["C", "2i", 0.346, 0.9225, 0.8943], ["C", "2i", 0.3617, 0.9181, 0.7711], ["C", "2i", 0.4355, 0.4396, 0.2336], ["C", "2i", 0.4445, 0.5905, 0.2289], ["H", "2i", 0.0264, 0.3663, 0.3593], ["H", "2i", 0.0408, 0.7647, 0.3948], ["H", "2i", 0.0991, 0.3323, 0.5599], ["H", "2i", 0.0783, 0.5452, 0.1065], ["H", "2i", 0.0966, 0.8125, 0.0949], ["H", "2i", 0.1346, 0.5526, 0.4286], ["H", "2i", 0.1381, 0.0111, 0.4378], ["H", "2i", 0.1694, 0.0695, 0.2892], ["H", "2i", 0.2532, 0.7207, 0.5274], ["H", "2i", 0.2284, 0.3316, 0.9422], ["H", "2i", 0.2823, 0.1035, 0.3915], ["H", "2i", 0.2428, 0.3253, 0.7259], ["H", "2i", 0.2882, 0.0751, 0.0507], ["H", "2i", 0.2927, 0.3078, 0.1935], ["H", "2i", 0.3341, 0.8395, 0.1737], ["H", "2i", 0.339, 0.0584, 0.6146], ["H", "2i", 0.3723, 0.8103, 0.9416], ["H", "2i", 0.4546, 0.3957, 0.7356], ["P", "2i", 0.4246, 0.7271, 0.6877], ["N", "2i", 0.1626, 0.7202, 0.6003], ["S", "2i", 0.1018, 0.6982, 0.836], ["S", "2i", 0.4698, 0.2748, 0.4806]], "relaxed_in": "r²SCAN+rVV10", "before_relaxation": {"source": "a measured one from the Crystallography Open Database", "space_group": "P-1", "cell": {"a": 8.663, "b": 9.192, "c": 11.616, "alpha": 88.09, "beta": 79.25, "gamma": 63.06}, "sites": [["C", "2i", 0.0011, 0.2746, 0.4159], ["C", "2i", 0.0192, 0.6777, 0.4561], ["C", "2i", 0.1542, 0.1067, 0.3784], ["C", "2i", 0.1811, 0.5546, 0.1412], ["C", "2i", 0.1882, 0.7025, 0.1378], ["C", "2i", 0.2156, 0.7119, 0.702], ["C", "2i", 0.2679, 0.2057, 0.8958], ["C", "2i", 0.2881, 0.2017, 0.7747], ["C", "2i", 0.2929, 0.066, 0.9554], ["C", "2i", 0.3029, 0.4224, 0.1898], ["C", "2i", 0.317, 0.7182, 0.1833], ["C", "2i", 0.337, 0.0565, 0.7119], ["C", "2i", 0.3391, 0.9204, 0.894], ["C", "2i", 0.3628, 0.9152, 0.7715], ["C", "2i", 0.4332, 0.4377, 0.2358], ["C", "2i", 0.4385, 0.5871, 0.2334], ["H", "2i", 0.018, 0.355, 0.3667], ["H", "2i", 0.035, 0.759, 0.407], ["H", "2i", 0.086, 0.328, 0.5558], ["H", "2i", 0.093, 0.544, 0.1109], ["H", "2i", 0.106, 0.794, 0.1055], ["H", "2i", 0.119, 0.573, 0.4334], ["H", "2i", 0.138, 0.024, 0.428], ["H", "2i", 0.161, 0.078, 0.297], ["H", "2i", 0.234, 0.726, 0.5408], ["H", "2i", 0.24, 0.3, 0.9358], ["H", "2i", 0.265, 0.109, 0.385], ["H", "2i", 0.27, 0.294, 0.7348], ["H", "2i", 0.278, 0.069, 0.0405], ["H", "2i", 0.298, 0.322, 0.1929], ["H", "2i", 0.32, 0.816, 0.1823], ["H", "2i", 0.355, 0.05, 0.63], ["H", "2i", 0.358, 0.823, 0.9338], ["H", "2i", 0.475, 0.398, 0.7325], ["P", "2i", 0.4253, 0.7281, 0.6875], ["N", "2i", 0.1646, 0.7219, 0.6007], ["S", "2i", 0.1116, 0.6949, 0.8331], ["S", "2i", 0.4735, 0.2724, 0.4783]]}}, "measured": ["Measured at 133 K: a = 8.663 Å, b = 9.192 Å, c = 11.616 Å, α = 88.09°, β = 79.25° and γ = 63.06° (Inorganic chemistry, 2016; COD 4349147). The relaxed volume is 3.8% smaller. In the measured cell, the relaxed fractional coordinates put every atom but H within 0.12 Å of its measured place, and every H within 0.31 Å. A measured place of H is often rough, above all where it was found with X-rays, which hardly see H and put it too near the atom that it is bonded to."], "notes_on_the_results": {"notes": ["DFT reaches this structure both by itself and after a learned potential has taken the relaxation's first steps. No distortion of lower symmetry was looked for, except any that an order of spins or orbitals brings, so the crystal may be unstable against one.", "The strongest bonds, judged by their lengths, form separate C₁₆H₁₈PNS₂ groups, and the shortest contact between those is H–H at 2.19 Å. Between atoms other than H it is C–C at 3.41 Å.", "The formation energy is relative to graphite, H₂ molecules, black P (measured enthalpies usually start from red P or else from white P, which lies higher), N₂ molecules and orthorhombic S₈.", "No moments survive from a start with parallel spins.", "The band gap is indirect, from the zone-boundary point k = (0.5, 0.5, 0) to the zone-boundary point k = (0.5, 0, 0). The least direct gap lies at a point near k = (0.48, 0.25, 0.08). Here k is in the reciprocal axes of the conventional cell."]}, "run_times": {"relaxation_and_ground_state": ["The learned potential PET-MAD, first guess at the structure, which DFT may not use (76 atoms): 52 s on 4 vCPUs (AMD EPYC).", "r²SCAN+rVV10 single point, 2 runs (76 atoms, 18 k-points, spin-polarised): 19 to 20 s each on 16 vCPUs (AMD EPYC).", "r²SCAN+rVV10 relaxation, 4 runs (76 atoms): from 16 s (12 k-points, 5 steps) to 45 s (18 k-points, 13 steps) on 16 vCPUs (AMD EPYC), summing to 1.9 min.", "r²SCAN+rVV10 single point with band energies, 3 runs (76 atoms, 18 k-points): from 18 s (bands at 30 k-points) to 44 s (bands at 96 k-points) on 16 vCPUs (AMD EPYC), summing to 92 s.", "Together these used 69 vCPU-minutes."]}}